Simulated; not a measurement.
{"formula": "Ru", "space_group": "P6_3/mmc", "property": "Bader charges", "method": {"name": "r²SCAN, with Bader's analysis of the density", "program": "our DFT code", "known_error": "In our tests on over 100 crystals, our DFT code's and VASP's mean charges of an element differed by 0.01 e in the median, and by about 0.3 e at most, in perchlorates, where our DFT code's match a calculation with all the electrons."}, "notes": ["A Bader charge is not an oxidation state: in a salt it's usually smaller, and in an alloy it also counts how the atoms share the space.", "Our own script averages the atoms' charges, and gives any maximum of the density on a bond between two like atoms of a non-metal or metalloid to those atoms.", "Electrons between the atoms, as in an electride, count as an atom's unless the density has a maximum there."], "structure": {"cell": {"a": 2.704, "c": 4.261}, "sites": [["Ru", "2c", "1/3", "2/3", 0.25]], "relaxed_in": "r²SCAN", "starting_structure": "a measured one from the Crystallography Open Database"}, "values": {"mean_charges_e": {"Ru": 0.0}, "mean_basin_volumes_Å3": {"Ru": 13.5}}, "ground_state": {"method": "r²SCAN", "program": "our DFT code", "energy_above_hull_meV_per_atom": 0, "magnetic_order": "none"}, "run_times": {"this_property": ["Our DFT code, r²SCAN single point with Bader charges (2 atoms, 9,216 k-points): 6 s on 4 vCPUs (AMD EPYC)."]}}